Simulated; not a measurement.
{"formula": "Sc2Cu2Ga", "space_group": "P4/mbm", "property": "plasma frequency and Fermi velocity", "method": {"name": "r²SCAN", "program": "The DFT code and BoltzTraP2 26.3.1", "known_error": "In our tests on 28 metals, its plasma frequencies missed the measured ones by 13% in the median and were mostly too high, most of all in the magnets Fe and FeSn, at 1.7 and 2.6 times the measured."}, "notes": ["BoltzTraP2 interpolated the bands from 1995 irreducible k-points. The sums over the Fermi surface are at 300 K, without spin–orbit coupling. The plasma frequency is Drude's, unscreened. All electrons are taken to have one mean free path λ, which isn't calculated. Correlations that make electrons heavier are left out."], "structure": {"cell": {"a": 6.928, "c": 3.49}, "sites": [["Sc", "4g", 0.1725, 0.6725, 0], ["Cu", "4h", 0.3746, 0.8746, 0.5], ["Ga", "2b", 0, 0, 0.5]], "relaxed_in": "r²SCAN", "starting_structure": "a calculated one from the Alexandria database"}, "values": {"plasma_frequency_eV": 4.56, "rms_fermi_velocity_1e5_m_per_s": 4.38, "resistivity_times_mean_free_path_1e-16_ohm_m2": 11.0, "lowest_plasma_frequency_eV": 3.77, "highest_plasma_frequency_eV": 5.82, "resistivity_times_mean_free_path_along_best_axis_1e-16_ohm_m2": 6.73, "resistivity_times_mean_free_path_along_worst_axis_1e-16_ohm_m2": 16.1}, "ground_state": {"method": "r²SCAN", "program": "dft", "energy_above_hull_meV_per_atom": 47, "magnetic_order": "none"}, "notes_on_the_results": {"notes": ["The plasma frequency is 3.77 eV in the ab plane and 5.82 along c, with a root mean square of 4.56. On their own k-mesh, these sums have 0.69 states per eV and atom at the Fermi level.", "The resistivity times λ is 16.1 × 10⁻¹⁶ Ω m² in the ab plane and 6.73 along c, with a harmonic mean of 11.0."]}, "run_times": {"this_property": ["r²SCAN single point with band energies (10 atoms, 252 k-points, bands at 60 k-points): 18 s on 4 vCPUs (AMD EPYC).", "r²SCAN single point with band energies, 9 runs (10 atoms, 252 k-points): from 8 s (bands at 130 k-points) to 24 s (bands at 997 k-points) on 16 vCPUs (AMD EPYC), summing to 2.3 min.", "BoltzTraP2, band interpolation and Boltzmann transport, 5 runs (10 atoms, 9 bands): from 6 s (60 irreducible k-points) to 49 s (1,995 irreducible k-points) on 4 vCPUs (AMD EPYC), summing to 84 s.", "Together these used 44 vCPU-minutes."]}}